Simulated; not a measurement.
{"formula": "BaLuCuS3", "space_group": "Cmcm", "property": "Bader charges", "method": {"name": "r²SCAN, with Bader's analysis of the density", "program": "our DFT code", "known_error": "In our tests on over 100 crystals, our DFT code's and VASP's mean charges of an element differed by 0.01 e in the median, and by about 0.3 e at most, in perchlorates, where our DFT code's match a calculation with all the electrons."}, "notes": ["A Bader charge is not an oxidation state: in a salt it's usually smaller, and in an alloy it also counts how the atoms share the space.", "Our own script averages the atoms' charges, and gives any maximum of the density on a bond between two like atoms of a non-metal or metalloid to those atoms.", "The remaining notes are on the crystal's structure and ground state.", "r²SCAN puts Cu's and Ag's filled d levels too high, so such a compound's gap is typically 0.6 to 1.1 eV too narrow, and can close."], "structure": {"cell": {"a": 3.96, "b": 13.504, "c": 10.054}, "sites": [["Ba", "4c", 0, 0.2563, 0.25], ["Lu", "4a", 0, 0, 0], ["Cu", "4c", 0, 0.5328, 0.25], ["S", "4c", 0, 0.9359, 0.25], ["S", "8f", 0, 0.3703, 0.5597]], "relaxed_in": "r²SCAN", "starting_structure": "a calculated one, made by putting other elements into a structure from the Materials Project or the Crystallography Open Database and relaxing it with the learned potential PET-OMat"}, "values": {"mean_charges_e": {"Ba": 1.49, "Lu": 1.97, "Cu": 0.41, "S": -1.29}, "mean_basin_volumes_Å3": {"Ba": 25.6, "Lu": 13.5, "Cu": 13.0, "S": 27.4}}, "ground_state": {"method": "r²SCAN", "program": "our DFT code", "energy_above_hull_meV_per_atom": 0, "magnetic_order": "none"}, "run_times": {"this_property": ["Our DFT code, r²SCAN single point with Bader charges (12 atoms, 180 k-points): 50 s on 4 vCPUs (Intel Xeon)."]}}